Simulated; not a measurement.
{"formula": "LiRhP", "space_group": "P4/nmm", "property": "orbital make-up of the electronic states", "method": {"name": "r²SCAN, with Löwdin's projections of the states", "program": "our DFT code", "known_error": "In our tests on 61 crystals, our DFT code and VASP agreed within 0.05 eV on a centre and 1 point on a share nine times in ten, but another choice of orbitals often changes a share by 10 to 60% of itself, and typically moves a centre by 0.1 eV, or by 0.3 for an early metal's d and 0.7 for a metal's p."}, "notes": ["Our DFT code projects the states on free atoms' orbitals, made orthogonal by Löwdin's method, and our own script averages over energy, so counts and shares are approximate.", "A shell's centre is the mean energy of the middle 80% of its filled states, over all its element's atoms, and its marks are the means around their 10% and 90% points. Its count includes its share of the bonds, so a formally empty shell has one too.", "Energies are from the Fermi level, and states are counted down to −12 eV, or −17 for P 3p. A shell may have gaps between its marks, so its centre is a mean and needn't be a level. Weight in a distant band can pull a mark far out, and the centre too.", "Densities of states are of both spins, and are converged to about 5%, except beside narrow peaks and in dips. Those at the Fermi level are averaged over about 0.1 eV, so beside a steep edge they take in its tail.", "The rest of the states lies in shells that aren't named, such as most elements' outer s, or in no orbital, as between the atoms. Most metals' empty p shells aren't projected on, so their neighbours' counts and shares take in part of that weight."], "caution": "The crystal's structure or ground state is in some doubt; see the notes after the results.", "structure": {"origin_choice": 2, "cell": {"a": 3.907, "c": 5.884}, "sites": [["Li", "2c", 0.25, 0.25, 0.3454], ["Rh", "2a", 0.75, 0.25, 0], ["P", "2c", 0.25, 0.25, 0.7762]], "relaxed_in": "r²SCAN", "starting_structure": "a calculated one, made by putting other elements into a structure from the Materials Project or the Crystallography Open Database and relaxing it with the learned potential PET-OMat"}, "values": {"filled_shells": {"Rh 4d": {"electrons_per_atom": 8.2, "centre_eV": -4.01, "lower_mark_eV": -6.4, "upper_mark_eV": -1.9}, "P 3p": {"electrons_per_atom": 3.8, "centre_eV": -4.73, "lower_mark_eV": -6.7, "upper_mark_eV": -1.4}}, "states_at_the_fermi_level_per_eV_per_atom": 0.68, "mean_states_per_eV_per_atom_in_ranges_from_the_fermi_level": {"−1.5 to 0 eV": 0.21, "−0.3 to 0 eV": 0.41, "0 to 0.3 eV": 0.84, "0 to 1.5 eV": 0.55}, "shares_at_the_fermi_level_percent": {"Rh 4d": 53, "P 3p": 33, "the rest": 13}, "states_at_the_fermi_level_per_eV_per_atom_of_its_element": {"Rh 4d": 1.08, "P 3p": 0.67}}, "ground_state": {"method": "r²SCAN", "program": "our DFT code", "energy_above_hull_meV_per_atom": 82, "magnetic_order": "none"}, "notes_on_the_results": {"notes": ["Within 1.5 eV of the Fermi level the density of states, per eV and atom and averaged over about 0.1 eV, is highest (0.87) at +0.15 eV. It stays above half of that from −0.13 to +1.08 eV. Within 1.5 eV of the Fermi level it is lowest (0.12) at −1.05 eV.", "The remaining notes are on the crystal's structure and ground state.", "The crystal lies 82 meV per atom above another structure of this formula, one built by analogy with a form of ScCoP, in space group Pnma."]}, "run_times": {"this_property": ["Our DFT code, r²SCAN single point with density of states (6 atoms, 486 k-points, 3,179-point k-mesh for the density of states): 30 s on 4 vCPUs (Intel Xeon)."]}}